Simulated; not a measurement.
{"formula": "C13H9BrO", "space_group": "P-1", "property": "relaxed structure and formation energy", "method": {"name": "r²SCAN+rVV10", "program": "dft", "known_error": "On molecular and organic crystals with hydrogen in our tests, none with a Hubbard U, it put 14 formation energies 0.1 eV per atom below their measured enthalpies, and made volumes 5% too small, on average. Its competing phases and elements may have used any of our builds. Put on one zero, their energies agreed within 0.13 meV per atom in nine of ten, but about one magnetic run in fifty ended in another state."}, "notes": ["A learned potential took the relaxation's first steps, and DFT finished it. No distortion of lower symmetry was looked for, except any that an order of spins or orbitals brings, so the crystal may be unstable against one.", "The hull is built from a list of measured and predicted phases of these elements, in the same method. Most of those were relaxed by a learned potential and then loosely by DFT, which in a few left the potential's cell as it was.", "The formation energy leaves out zero-point energy, which matters with so much hydrogen.", "The cohesive energy is relative to free atoms, and not to free molecules.", "An organic compound can lie far above the hull and still keep, since its bonds change only over high barriers.", "The groups are judged by their atoms' distances, and leave out bonds to metals.", "A label such as C1 counts that element's sites, in the structure's order.", "The formation energy is relative to graphite, H₂ molecules, O₂ molecules and solid Br₂.", "Our list of phases has no other structure of this formula, so none was compared.", "In a crystal of molecules, the gap in r²SCAN+rVV10 was typically 35 to 45% narrower than by G₀W₀ in our tests."], "structure": {"cell": {"a": 6.045, "b": 7.082, "c": 11.947, "alpha": 97.8, "beta": 97.81, "gamma": 91.15}, "sites": [["C", "2i", 0.0082, 0.1398, 0.1813], ["C", "2i", 0.0246, 0.2657, 0.4975], ["C", "2i", 0.0479, 0.8433, 0.7093], ["C", "2i", 0.1026, 0.2438, 0.3837], ["C", "2i", 0.1099, 0.3382, 0.7078], ["C", "2i", 0.1836, 0.2689, 0.6043], ["C", "2i", 0.2126, 0.2152, 0.1627], ["C", "2i", 0.2448, 0.3337, 0.8106], ["C", "2i", 0.3094, 0.3157, 0.3648], ["C", "2i", 0.3628, 0.3028, 0.2546], ["C", "2i", 0.3952, 0.1929, 0.606], ["C", "2i", 0.4555, 0.2585, 0.8092], ["C", "2i", 0.4675, 0.8137, 0.2916], ["H", "2i", 0.0547, 0.6036, 0.2936], ["H", "2i", 0.1066, 0.9341, 0.8894], ["H", "2i", 0.208, 0.8979, 0.6938], ["H", "2i", 0.1884, 0.3889, 0.8905], ["H", "2i", 0.2568, 0.2036, 0.0772], ["H", "2i", 0.304, 0.8734, 0.291], ["H", "2i", 0.4274, 0.3858, 0.435], ["H", "2i", 0.4552, 0.1373, 0.5275], ["H", "2i", 0.5225, 0.3609, 0.2408], ["O", "2i", 0.1761, 0.7219, 0.497], ["Br", "2i", 0.3535, 0.7395, 0.0506]], "relaxed_in": "r²SCAN+rVV10", "before_relaxation": {"source": "a measured one from the Crystallography Open Database", "space_group": "P-1", "cell": {"a": 6.106, "b": 7.293, "c": 12.1, "alpha": 98.2, "beta": 98.73, "gamma": 91.11}, "sites": [["C", "2i", 0.014, 0.1392, 0.183], ["C", "2i", 0.023, 0.2613, 0.496], ["C", "2i", 0.0445, 0.8451, 0.7101], ["C", "2i", 0.1017, 0.2434, 0.3846], ["C", "2i", 0.1121, 0.3387, 0.7064], ["C", "2i", 0.1839, 0.2662, 0.6033], ["C", "2i", 0.2142, 0.2181, 0.1665], ["C", "2i", 0.2482, 0.335, 0.8083], ["C", "2i", 0.3058, 0.317, 0.3671], ["C", "2i", 0.3598, 0.3053, 0.2601], ["C", "2i", 0.3926, 0.191, 0.6068], ["C", "2i", 0.456, 0.2591, 0.8082], ["C", "2i", 0.471, 0.8133, 0.2911], ["H", "2i", 0.0299, 0.61, 0.2946], ["H", "2i", 0.0831, 0.9259, 0.8798], ["H", "2i", 0.1843, 0.8945, 0.7005], ["H", "2i", 0.2008, 0.3834, 0.8775], ["H", "2i", 0.2509, 0.2125, 0.0926], ["H", "2i", 0.3293, 0.8654, 0.2894], ["H", "2i", 0.4078, 0.3757, 0.4299], ["H", "2i", 0.442, 0.1422, 0.5382], ["H", "2i", 0.4978, 0.3573, 0.2498], ["O", "2i", 0.1749, 0.7283, 0.4988], ["Br", "2i", 0.3559, 0.7398, 0.0516]]}}, "values": {"formation_energy_eV_per_atom": -0.044, "energy_above_hull_meV_per_atom": 209, "cohesive_energy_eV_per_atom": 5.28, "band_gap_eV": 3.09, "gap_is_direct": false, "least_direct_gap_eV": 3.1, "density_g_per_cm3": 1.73, "volume_Å3_per_atom": 10.45, "magnetic_order": "none", "covalent_groups_of_non_metals_per_formula_unit": {"C13H9BrO": 1}, "dimensions_of_bonding": 0, "is_polar": false, "nearest_neighbours_Å": {"C–H": 1.08, "C–O": 1.23, "C–C": 1.38, "C–Br": 1.9}, "neighbours": {"C1, C3, C5, C7, C8, C9, C10, C11 and C13": "1 H at 1.08 Å and 2 C at 1.38 to 1.40 Å (C–C–C 118 to 121°)", "C2": "1 O at 1.23 Å and 2 C at 1.49 Å", "C4 and C6": "3 C at 1.40 to 1.49 Å", "C12": "2 C at 1.39 Å (122° apart) and 1 Br at 1.90 Å", "H1, H2, H3, H4, H5, H6, H7, H8 and H9": "1 C at 1.08 Å", "O": "1 C at 1.23 Å", "Br": "1 C at 1.90 Å"}, "lowest_mixture_of_other_formulas": [{"formula": "C", "share_of_atoms": 0.479}, {"formula": "CH4", "space_group": "I-43m", "share_of_atoms": 0.312, "formation_energy_eV_per_atom": -0.258, "structure_is_from": "the Materials Project"}, {"formula": "(H3O)Br", "space_group": "R3m", "share_of_atoms": 0.208, "formation_energy_eV_per_atom": -0.827, "structure_is_from": "the Materials Project"}], "energy_above_that_mixture_meV_per_atom": 209}, "measured": ["Measured at 100 K: a = 6.106 Å, b = 7.293 Å, c = 12.100 Å, α = 98.20°, β = 98.73° and γ = 91.11° (Strzhemechny et al., Acta Crystallographica B, 2007; COD 2102798). The relaxed volume is 4.8% smaller. In the measured cell, the relaxed fractional coordinates put every atom but H within 0.08 Å of its measured place, and every H within 0.21 Å. A measured place of H is often rough, above all where it was found with X-rays, which hardly see H and put it too near the atom that it is bonded to.", "Measured: volume 10.97 Å³/atom (100 K, diffraction)."], "notes_on_the_results": {"notes": ["The strongest bonds, judged by their lengths, form separate C₁₃H₉OBr groups, and the shortest contact between those is H–H at 2.07 Å. Between atoms other than H it is C–O at 3.10 Å.", "No moments survive from a start with parallel spins.", "The band gap is indirect, from Γ to a point near k = (0.06, −0.22, 0.39). At their nearest, the two edges' k-points lie 0.28 Å⁻¹ apart. The least direct gap lies at a point near k = (0.08, −0.17, 0.25). Here k is in the reciprocal axes of the conventional cell."]}, "run_times": {"relaxation_and_ground_state": ["The learned potential PET-MAD, first guess at the structure, which DFT may not use (48 atoms): 25 s on 4 vCPUs (Intel Xeon).", "r²SCAN+rVV10 single point (48 atoms, 18 k-points, spin-polarised): 12 s on 16 vCPUs (AMD EPYC).", "r²SCAN+rVV10 relaxation, 3 runs (48 atoms): from 9 s (24 k-points, 2 steps) to 25 s (18 k-points, 12 steps) on 16 vCPUs (AMD EPYC), summing to 51 s.", "r²SCAN+rVV10 single point with band energies, 2 runs (48 atoms, 24 k-points): 9 s (bands at 31 k-points) and 18 s (bands at 104 k-points) on 16 vCPUs (AMD EPYC).", "Together these used 26 vCPU-minutes."]}}